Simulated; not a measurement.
{"formula": "Zr3Ru2Pt", "space_group": "P4/mmm", "property": "electric field gradients and quadrupole couplings", "method": {"name": "r²SCAN", "program": "dft", "known_error": "These runs use's own PAW data, which differ from the ground state's."}, "notes": ["The gradients are for atoms at rest. Vzz is the tensor's principal value of largest size. A coupling is the size of eQVzz/h, for the isotope's tabulated quadrupole moment Q (Stone, IAEA, INDC(NDS)-0833, 2021). A site's number counts its element's sites in the structure's order.", "Spin–orbit coupling is left out, which can move the gradients at and beside Pt. In our tests it moved some heavy elements' by next to nothing, and Bi's in Bi₂Se₃ by over half.", "We haven't compared a gradient at Pt with measurement, so the known error doesn't cover it."], "caution": "Some of these results are doubtful; see the notes after them.", "structure": {"cell": {"a": 3.249, "c": 10.098}, "sites": [["Zr", "1a", 0, 0, 0], ["Zr", "2g", 0, 0, 0.3261], ["Ru", "2h", 0.5, 0.5, 0.1633], ["Pt", "1d", 0.5, 0.5, 0.5]], "relaxed_in": "r²SCAN", "starting_structure": "a calculated one from the Alexandria database"}, "values": {"sites": {"Zr1": {"Vzz_1e21_V_per_m2": -1.51, "asymmetry": 0.0, "isotope": "91Zr", "quadrupole_coupling_size_MHz": 6.42, "highest_NQR_line_MHz": 1.92}, "Zr2": {"Vzz_1e21_V_per_m2": null}, "Ru": {"Vzz_1e21_V_per_m2": 2.21, "asymmetry": 0.0, "isotope": "101Ru", "quadrupole_coupling_size_MHz": 24.6, "highest_NQR_line_MHz": 7.39}, "Pt": {"Vzz_1e21_V_per_m2": -2.72, "asymmetry": 0.0, "Vzz_axis": "along c"}}}, "ground_state": {"method": "r²SCAN", "program": "dft", "energy_above_hull_meV_per_atom": 100, "magnetic_order": "none"}, "notes_on_the_results": {"notes": ["In 10²¹ V/m², Vzz comes out as −0.04 (asymmetry 0.00) at Zr2. That isn't given as a value, since it changes much with the k-points.", "At Pt, a coarser mesh of k-points changes the gradient by 13%.", "By Löwdin's projections in the DFT code, Pt's d orbitals hold 8.97 electrons, and dxy + dx²−y² − (dxz + dyz)/2 − dz² is +0.01, with z along the axis of Vzz. These counts move charge from anions to cations, so they compare only between sites with like neighbours, and to about 0.03 electron. A positive imbalance makes Vzz more positive, but uneven p orbitals, which aren't counted, often outweigh it.", "The gradient at Pt is what is left of large parts that cancel.", "At Zr1 and Ru, a coarser mesh of k-points may change the gradient by up to a quarter, or by 0.04 × 10²¹ V/m² where it is small."]}, "run_times": {"this_property": ["r²SCAN single point with electric field gradients (6 atoms, 3,888 k-points): 73 s on 4 vCPUs (Intel Xeon).", "r²SCAN single point with electric field gradients on a coarser k-mesh as a check (6 atoms, 1,800 k-points): 15 s on 4 vCPUs (Intel Xeon).", "r²SCAN single point (6 atoms, 864 k-points): 24 s on 4 vCPUs (Intel Xeon).", "Together these used 7.5 vCPU-minutes."]}}